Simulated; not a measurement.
{"formula": "Ba3Sc2O7", "space_group": "I4/mmm", "property": "electric field gradients and quadrupole couplings", "method": {"name": "r²SCAN", "program": "dft", "known_error": "In our tests on 74 crystals, none a known magnet or with a U, 83 quadrupole couplings lay typically 10% from the measured ones, but small ones can be far off, and in four salts with nearly degenerate d orbitals Fe's Mössbauer splittings were mostly 1.6 to 3 times too large."}, "notes": ["The gradients are for atoms at rest. Vzz is the tensor's principal value of largest size. A coupling is the size of eQVzz/h, for the isotope's tabulated quadrupole moment Q (Stone, IAEA, INDC(NDS)-0833, 2021). A site's number counts its element's sites in the structure's order.", "The gradients are those of the magnetic state, whose order, uneven filling of the orbitals or slight distortion can give a site a gradient or an asymmetry that the structure's symmetry forbids. Where it makes a site's atoms differ, the largest is given. An NQR line leaves out the hyperfine field of that order, which would split it.", "The remaining notes are on the crystal's structure and ground state.", "Without a U, r²SCAN can turn an insulating oxide or halide with moments into a metal.", "r²SCAN can give a metal moments that are too large, or that the real one lacks, and can choose the wrong order."], "caution": "The crystal's structure or ground state is in some doubt; see the notes after the results.", "values": {"sites": {"Ba1": {"Vzz_1e21_V_per_m2": 1.03, "asymmetry": 0.0, "isotope": "137Ba", "quadrupole_coupling_size_MHz": 5.87, "highest_NQR_line_MHz": 2.94}, "Ba2": {"Vzz_1e21_V_per_m2": -5.92, "asymmetry": 0.0, "isotope": "137Ba", "quadrupole_coupling_size_MHz": 33.8, "highest_NQR_line_MHz": 16.9}, "Sc": {"Vzz_1e21_V_per_m2": 0.62, "asymmetry": 0.0, "Vzz_axis": "along c (towards a neighbouring O)", "isotope": "45Sc", "quadrupole_coupling_size_MHz": 3.31, "highest_NQR_line_MHz": 0.709}, "O1": {"Vzz_1e21_V_per_m2": -2.1, "asymmetry": 0.0, "isotope": "17O", "quadrupole_coupling_size_MHz": 1.3, "highest_NQR_line_MHz": 0.389}, "O2": {"Vzz_1e21_V_per_m2": -1.8, "asymmetry": 0.0, "isotope": "17O", "quadrupole_coupling_size_MHz": 1.11, "highest_NQR_line_MHz": 0.334}, "O3": {"Vzz_1e21_V_per_m2": 4.24, "asymmetry": 0.7, "isotope": "17O", "quadrupole_coupling_size_MHz": 2.63, "highest_NQR_line_MHz": 0.731}}}, "structure": {"cell": {"a": 4.179, "c": 21.649}, "sites": [["Ba", "2a", 0, 0, 0], ["Ba", "4e", 0, 0, 0.1832], ["Sc", "4e", 0, 0, 0.4031], ["O", "2b", 0, 0, 0.5], ["O", "4e", 0, 0, 0.3058], ["O", "8g", 0, 0.5, 0.096]], "relaxed_in": "r²SCAN", "starting_structure": "a calculated one from the Alexandria database"}, "ground_state": {"method": "r²SCAN", "program": "dft", "energy_above_hull_meV_per_atom": 81, "magnetic_order": "ferromagnetic", "kind_of_order_is_decided_in_this_method": false}, "notes_on_the_results": {"notes": ["At Ba1, Ba2, O1, O2 and O3, a coarser mesh of k-points may change the gradient by up to a quarter, or by 0.04 × 10²¹ V/m² where it is small.", "The remaining notes are on the crystal's structure and ground state.", "The magnetic order is undecided, since the lowest states are too close to rank with confidence."]}, "run_times": {"this_property": ["r²SCAN single point with electric field gradients, 2 runs (12 atoms, spin-polarised): 18 s (576 k-points) and 27 s (1,125 k-points) on 16 vCPUs (AMD EPYC)."]}}